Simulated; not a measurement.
{"formula": "Cu2Ga2SeS3", "space_group": "C2", "property": "point defect", "of": {"defect": "S vacancy", "site": ["S", "4c", 0.2498, 0.2355, 0.2522]}, "method": {"name": "HSE06 supercell at one k-point, with the atoms held where r²SCAN left them after a search in PBEsol, and corrected for its size", "program": "VASP 6.6.1, with our DFT code for the band gap and the permittivities, and pydefect 0.10.1 for the correction", "known_error": "Seven anion vacancies' levels were 0.5 eV from measured ones on average."}, "notes": ["The remaining notes are on the crystal's structure and ground state.", "r²SCAN puts Cu's and Ag's filled d levels too high, so such a compound's gap is typically 0.6 to 1.1 eV too narrow, and can close."], "caution": "Some of these results are doubtful; see the notes after them.", "values": {"host_band_gap_eV": 1.93, "stable_charges": [0, -1, -2], "further_charges_may_be_stable": true, "transition_levels": [{"charges": "0/-1", "above_valence_band_eV": 1.59, "below_conduction_band_eV": 0.35}, {"charges": "-1/-2", "above_valence_band_eV": 1.72, "below_conduction_band_eV": 0.22}]}, "structure": {"cell": {"a": 11.926, "b": 5.38, "c": 5.397, "beta": 116.67}, "sites": [["Cu", "4c", 0.1324, 0, 0.8679], ["Ga", "4c", 0.1267, 0.4804, 0.3825], ["Se", "2a", 0, 0.7444, 0], ["S", "2b", 0, 0.2353, 0.5], ["S", "4c", 0.2498, 0.2355, 0.2522]], "relaxed_in": "r²SCAN", "starting_structure": "a calculated one from the Open Quantum Materials Database"}, "ground_state": {"method": "r²SCAN", "program": "our DFT code", "energy_above_hull_meV_per_atom": 5, "magnetic_order": "none"}, "notes_on_the_results": {"notes": ["Charges from +2 to −2 were calculated, in a supercell of 48 atoms whose images lie 10.0 Å apart. There, at one mean-value k-point, away from Γ, VASP relaxed 13 defect structures with PBEsol, and then, with r²SCAN, the best at each charge that the defect held. A relaxation stops, often at its first step in the second functional, once it is predicted to gain under 4 meV more in the first or 8 meV in the second, and that gain is counted. One that runs out of steps may have up to 50 meV left. The size correction (after Kumagai and Oba) uses a static permittivity of 9.9 to 10.7 by axis. Of two sites it is on the one that is lowest at a charge of +2, by 0.05 eV in PBEsol. Its other charges were started only there, and on another site its levels may differ.", "VASP then ran HSE06 on three of the defect's structures and on the perfect cell, with the atoms held. Those are the states that were stable in r²SCAN or might become so, and the hybrid hasn't tested any other charge. The valence-band top is the perfect cell's highest level, moved by r²SCAN's step from its k-point to the true top, and the gap of 1.9 eV is HSE06's by our DFT code.", "As the Fermi level rises through the gap, the defect's charge seems to go from 0 to −1, then −2. (0/−1) lies 1.59 eV above the valence-band top and 0.35 eV below the conduction-band bottom. (−1/−2) lies 1.72 eV above the valence-band top and 0.22 eV below the conduction-band bottom. No positive state was found to be stable in the gap.", "Counting from the valence-band top, the study from r²SCAN's energies, in the same gap, has (0/−1) at 1.46 eV; (−1/−2) at 1.78 eV.", "At a charge of 0, its 2 nearest Cu (at first 2.29 Å away) move about 0.55 Å outwards, and its 2 nearest Ga (at first 2.31 Å away) move about 0.4 Å inwards. At a charge of −1, with one unpaired electron and 63% of the atoms' spin on two Ga, two Cu and one Se, its 2 nearest Cu (at first 2.29 Å away) move about 0.8 Å inwards, and its 2 nearest Ga (at first 2.31 Å away) move about 0.4 Å inwards. At a charge of −2, its 2 nearest Cu (at first 2.29 Å away) move about 0.8 Å inwards, and its 2 nearest Ga (at first 2.31 Å away) move about 0.45 Å inwards.", "That near the conduction-band bottom, and at so high a charge, (−1/−2) may not lie in the gap at all, given the error of the correction for the cell's size.", "The study in r²SCAN has these doubts, which the hybrid hasn't tested. A separate search, for the crystal's doping limits, found this defect lower, with a formation energy at the valence-band top of 1.32 eV at a charge of +2, 2.97 eV at −1 and 4.67 eV at −2, though perhaps on another site. So a stable charge or a level may be missing or wrong here.", "The charge −1 is stable by only 0.06 eV, which is within this method's error, so it may not be stable at all."]}, "run_times": {"this_property": ["Our DFT code, r²SCAN single point (8 atoms, 60 k-points): 6 s on 4 vCPUs (AMD EPYC).", "Our DFT code, HSE06 single point (8 atoms, 5×5×5 k-mesh): 72 s on 16 vCPUs (AMD EPYC).", "Our DFT code, r²SCAN single point with band energies (8 atoms, 128 k-points, bands at 4 k-points): 9 s on 4 vCPUs (AMD EPYC).", "Our DFT code, r²SCAN DFPT Γ-point phonons, permittivity and Born charges with their ground state (8 atoms, 128 k-points, 432-point k-mesh for the density and further k-points of its own for the field's response): 2.0 min on 16 vCPUs (AMD EPYC).", "pydefect, finite-size charge corrections, 14 runs: 2 to 3 s each on 4 vCPUs (AMD EPYC), summing to 40 s.", "Its runs, timed or not, include those on the perfect crystal, and the semilocal search for the defect's structures."]}}